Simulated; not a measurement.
{"formula": "Na2SrAg2As2", "space_group": "R-3m", "property": "optical response and colour of a metal", "method": {"name": "r²SCAN", "program": "dft", "known_error": "In our tests on 21 metals, its reflectance near 633 nm missed the measured one by 4 percentage points in the median, but by 19 to 28 in copper, TiN and AuAl₂, and in an earlier test by 38 in VN."}, "notes": ["The spectrum is that of independent particles, without local fields or spin–orbit coupling. The free electrons' damping isn't calculated, but taken as 0.1 eV. The transitions between bands are smeared by 0.1 eV, and their lifetimes, which would smooth peaks and dips, are left out.", "A reflectance is a flat surface's at normal incidence, and the colour is that of its mirror reflection in daylight. They and ε are means over polarisations. The film is free-standing and has that mean ε, and the sunlight is AM1.5G. The sphere is far smaller than the wavelength, and a value for a range is a mean over photon energy.", "r²SCAN puts the filled d bands of Ag too high, so any transitions from them begin too low, in a true metal by some tenths of an eV."], "caution": "Some of these results are doubtful; see the notes after them.", "values": {"unscreened_plasma_energy_of_free_electrons_eV": null, "polarisation_of_plasmon_and_onset": "none, as they are those of the mean ε", "lowest_plasmon_eV": null, "interband_onset_eV": null, "reflectance_percent": {"450 nm": 40, "550 nm": 40, "633 nm": 36, "650 nm": 35}, "permittivity_at_633_nm": {"ε1": 14, "ε2": 5.4}, "interband_ε2": {"0.5 eV": 5.1, "0.75 eV": 4.1, "1 eV": 3.4, "1.25 eV": 3.7, "1.5 eV": 5.0, "2 eV": 6.2, "3 eV": 13, "5 eV": 7.1}, "colour_CIELAB": {"L*": 68, "a*": -1, "b*": -1, "C*": 1}, "sunlight_absorbed_by_an_opaque_piece_percent": 65, "daylight_through_a_10_nm_film_percent": 36, "width_of_hyperbolic_range_eV": 0.0, "absorption_of_a_small_sphere_in_water_um2_per_um3": {"400 to 700 nm": 9.1, "700 to 1350 nm": 2.1}, "mean_interband_ε2_from_800_to_2500_nm": 4.2}, "structure": {"cell": {"a": 4.603, "c": 26.288}, "sites": [["Na", "6c", 0, 0, 0.1368], ["Sr", "3a", 0, 0, 0], ["Ag", "6c", 0, 0, 0.4147], ["As", "6c", 0, 0, 0.2552]], "relaxed_in": "r²SCAN", "starting_structure": "a calculated one from the Alexandria database"}, "ground_state": {"method": "r²SCAN", "program": "dft", "energy_above_hull_meV_per_atom": 32, "magnetic_order": "none"}, "notes_on_the_results": {"notes": ["In this method it is a semimetal, whose few free carriers depend on how the Fermi level is smeared. Their plasma energy comes out about 0.4 eV (0.4 across c and 0.1 along c), which is too rough to count as a value, and the plasmon gets none either.", "Up to 8 eV, the mean ε₂ of the transitions between bands has a local peak of 13 at 3.0 eV. It is already over 1 at 0.3 eV, the lowest energy that is looked at, so no onset is given.", "At 633 nm, depending on the polarisation, it reflects 37% across c and 34% along c, a contrast of 3 points.", "The absorption of a small sphere of it in water has no strong, clear peak between 0.5 and 5 eV, but rises to 70 μm² per μm³ by 5 eV. The sphere's plasmon needs ε₁ near −3.5 and a small ε₂.", "From 5.72 eV to 6.67 eV, ε₁ is negative for one polarisation and positive for another, and that is the widest of several such stretches. But to count as hyperbolic it has to be larger in size than ε₂ in both, and no such range is 0.05 eV wide. Within that stretch it comes nearest at 6.12 eV, where ε is −1.6 + 3.9i across c and 0.76 + 4.2i along c.", "The remaining notes are on the crystal's structure and ground state.", "The ground state's bands, in r²SCAN, touch or overlap only slightly, and that functional can close a real gap."]}, "run_times": {"this_property": ["r²SCAN single point with independent-particle optics (7 atoms, 400 k-points, 100 bands, k·p interpolation between the k-points): 69 s on 4 vCPUs (Intel Xeon)."]}}